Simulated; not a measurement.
{"formula": "C13H13F3N2O4S", "space_group": "P-1", "property": "spin–orbit splittings at the band edges", "method": {"name": "r²SCAN with spin–orbit coupling", "program": "dft", "known_error": "In our tests on 11 semiconductors with no atom heavier than tellurium, r²SCAN's split-off energies were typically 5% under the measured ones (in Carrier and Wei, arXiv:cond-mat/0403409), while its gaps are usually too narrow, and its spin splittings have had only one test against measurement (Sakano et al., arXiv:1205.3005)."}, "notes": ["The bands, and so the gap, were made self-consistent with spin–orbit coupling, with no atom moved.", "The crystal has an inversion, which with time reversal keeps every level twofold, so no band's spins are split.", "Coordinates of k are in the reciprocal axes of the conventional cell.", "The remaining notes are on the crystal's structure and ground state.", "In a crystal of molecules, the gap in r²SCAN+rVV10 was typically 35 to 45% narrower than by G₀W₀ in our tests."], "structure": {"cell": {"a": 6.142, "b": 8.673, "c": 13.71, "alpha": 79.62, "beta": 89.44, "gamma": 74.73}, "sites": [["C", "2i", 0.0425, 0.1972, 0.103], ["C", "2i", 0.0389, 0.7158, 0.2795], ["C", "2i", 0.0913, 0.3083, 0.569], ["C", "2i", 0.0974, 0.7705, 0.0937], ["C", "2i", 0.1306, 0.1628, 0.9353], ["C", "2i", 0.163, 0.4638, 0.7889], ["C", "2i", 0.1949, 0.8489, 0.4018], ["C", "2i", 0.1994, 0.1458, 0.0337], ["C", "2i", 0.1803, 0.7572, 0.1961], ["C", "2i", 0.1851, 0.7366, 0.9258], ["C", "2i", 0.1914, 0.3918, 0.622], ["C", "2i", 0.2551, 0.7218, 0.0235], ["C", "2i", 0.4016, 0.8811, 0.6712], ["H", "2i", 0.0185, 0.4958, 0.8344], ["H", "2i", 0.0979, 0.1864, 0.1793], ["H", "2i", 0.1253, 0.8888, 0.469], ["H", "2i", 0.1119, 0.2885, 0.4935], ["H", "2i", 0.1978, 0.5734, 0.7482], ["H", "2i", 0.1955, 0.9534, 0.3449], ["H", "2i", 0.2529, 0.1226, 0.8813], ["H", "2i", 0.3118, 0.3896, 0.8332], ["H", "2i", 0.309, 0.6965, 0.8725], ["H", "2i", 0.3102, 0.4632, 0.6015], ["H", "2i", 0.3659, 0.7714, 0.4179], ["H", "2i", 0.3754, 0.0921, 0.057], ["H", "2i", 0.4313, 0.6702, 0.0468], ["O", "2i", 0.1766, 0.2542, 0.3471], ["O", "2i", 0.3616, 0.781, 0.2152], ["O", "2i", 0.3824, 0.3961, 0.2234], ["O", "2i", 0.4509, 0.3842, 0.401], ["N", "2i", 0.0511, 0.7558, 0.3698], ["N", "2i", 0.1096, 0.3758, 0.715], ["S", "2i", 0.3771, 0.311, 0.3244], ["F", "2i", 0.1979, 0.8542, 0.6869], ["F", "2i", 0.3904, 0.9777, 0.5822], ["F", "2i", 0.443, 0.9627, 0.7401]], "relaxed_in": "r²SCAN+rVV10", "starting_structure": "a measured one from the Crystallography Open Database"}, "values": {"r²SCAN_gap_without_the_coupling_eV": 2.97, "r²SCAN_gap_with_the_coupling_eV": 2.97, "valence_top_at": "zone-boundary point k = (0.5, 0, −0.5)", "conduction_bottom_at": "zone-boundary point k = (0.5, 0, 0)", "valence_spin_splitting_meV": 0, "valence_spin_splitting_coefficient_α_eV_Å": 0, "conduction_spin_splitting_meV": 0, "conduction_spin_splitting_coefficient_α_eV_Å": 0}, "ground_state": {"method": "r²SCAN+rVV10", "program": "dft", "energy_above_hull_meV_per_atom": 283, "magnetic_order": "none"}, "notes_on_the_results": {"notes": ["Without the coupling, neither edge is a threefold level that lies clear of the other bands, so no split-off energy is given.", "The remaining notes are on the crystal's structure and ground state.", "Its volume ends 8% smaller than in the measured structure from which it began. The calculation leaves out thermal and zero-point expansion."]}, "run_times": {"this_property": ["r²SCAN single point, 2 runs (72 atoms): 7 s (18 k-points) and 17 s (64 k-points) on 16 vCPUs (AMD EPYC).", "r²SCAN single point with band energies, 2 runs (72 atoms, 18 k-points): 34 s (bands at 66 k-points) and 41 s (bands at 45 k-points) on 16 vCPUs (Intel Xeon).", "r²SCAN+SOC single point with band energies (72 atoms, 18 k-points, with a search for the band edges over many further k-points): 33 s on 16 vCPUs (AMD EPYC).", "Together these used 35 vCPU-minutes."]}}